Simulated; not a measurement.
{"material": "amorphous Hf₈₉Zr₁₁ oxide", "family": "amorphous high-κ oxides", "design": {"base": "Hf", "second": "Zr", "second_percent": 11, "third": null, "third_percent": 0, "fourth": null, "fourth_percent": 0, "nitrogen": 0}, "nominal_atomic_percent": {"Hf": 29.67, "O": 66.67, "Zr": 3.67}, "method": "One cell of this glass, which learned potentials quenched from the melt and DFT then relaxed. One cell's values scatter about the glass's. Springs kept the hot anions from pairing. So fast a quench leaves more disorder than a real glass has, and the composition may really crystallise or unmix. VASP then calculated the cells in r²SCAN+rVV10 at one k-point, without spin. A cell counts as relaxed if no force is over 0.15 eV/Å. A learned potential proposes how the ions follow a strain or a field, and directions in which it slides are pinned. That can leave one cell's modulus a fifth too high. The moduli are Voigt's averages, an upper bound. Neighbours are counted within 1.32 times the cation's usual distance to its three nearest anions, and their means are over the cations. The mean bond length averages each kind of bond's median. The formation energy is from the elements' crystals and molecules, whose runs had their own cutoff and k-meshes, with no correction. The electrons' responses are plain r²SCAN's. The spectrum is of independent electrons on a finer mesh, with the empty bands raised by HSE06's shift. Tauc's line is fitted where α is 30,000 to 200,000 per cm, and no gap is given where it ends well below the cells' lowest transitions. The index is at 633 nm, from ε∞ in a finite field, with that spectrum's dispersion.", "check_against_measurements": {"summary": "Against measurements on dense films and bulk glasses of oxides and oxynitrides, this method's mean error, and its root-mean-square error in a change, were: density 1% low and 5% (45 cases); Young's modulus 18% low and 21% (29 cases); index 1% high and 3% (34 cases); dielectric constant κ 3% low and 37% (76 cases); Tauc gap 13% low and 23% (31 cases, and 1 with no value). Over amorphous materials of all sorts, they were 1% high and 2% for 50 bond lengths, and 1% high and 13% for 53 coordination numbers. No formation energy or thermal conductivity was compared.", "properties": {"density": {"bar": "met", "least_change_taken_as_resolved": "12%"}, "Young's modulus": {"bar": "missed, with an error in a change of 21% (23% among films), against a bar of 11% and 64% for predicting no change", "least_change_taken_as_resolved": "26%"}, "refractive index": {"bar": "missed, with an error in a change of 4.1% among films, against a bar of 3.5% and 19% for predicting no change", "least_change_taken_as_resolved": "7%"}, "dielectric constant κ": {"bar": "missed, with an error in a change of 37% (45% among films), against a bar of 15% and 90% for predicting no change", "least_change_taken_as_resolved": "57%"}, "Tauc gap": {"bar": "missed, with an error in a change of 23%, against a bar of 9% and 39% for predicting no change", "least_change_taken_as_resolved": "26%"}, "mean bond length": {"bar": "missed, with an error in a change of 2.7% among films, against a bar of 2% and 22% for predicting no change", "least_change_taken_as_resolved": "4%"}, "mean coordination number": {"bar": "missed, with an error in a change of 13% (15% among films), against a bar of 10% and 69% for predicting no change", "least_change_taken_as_resolved": "17%"}}}, "atoms_in_the_cell": {"Hf": 30, "O": 68, "Zr": 4}, "density_g_per_cm3": 8.955, "youngs_modulus_gpa": 135.832, "mean_coordination": 6.412, "mean_bond_length_angstrom": 2.113, "formation_energy_ev_per_atom": -3.698, "static_dielectric_constant": 17.742, "refractive_index": 2.102, "tauc_gap_ev": 5.329, "bulk_modulus_gpa": 120.665, "shear_modulus_gpa": 51.75, "electronic_dielectric_constant": 4.288, "hse06_gap_between_levels_at_gamma_ev": 5.009, "failures": [], "structure_from_the_learned_potential": {"cubic_cell_side_angstrom": 10.912, "positions_angstrom": {"Hf": [[7.153, 4.881, 8.623], [7.381, 7.846, 6.796], [4.103, 4.42, 10.795], [6.602, 2.172, 1.693], [4.366, 1.282, 3.86], [1.212, 2.977, 2.122], [3.781, 10.758, 9.323], [7.651, 10.469, 4.021], [4.627, 2.399, 7.642], [2.121, 3.134, 5.17], [1.591, 2.246, 9.035], [10.727, 0.73, 3.938], [2.338, 6.124, 2.532], [1.633, 10.84, 6.685], [10.287, 4.764, 4.717], [4.824, 10.201, 1.443], [5.473, 6.525, 2.869], [0.691, 4.965, 10.576], [8.841, 7.625, 9.498], [4.884, 5.664, 5.894], [8.995, 2.386, 9.926], [8.635, 5.034, 1.315], [1.28, 8.084, 8.554], [0.975, 8.148, 5.108], [8.763, 10.581, 1.084], [1.089, 0.144, 0.422], [2.005, 5.189, 7.499], [8.652, 7.298, 3.738], [4.889, 7.364, 8.864], [4.334, 8.954, 4.475]], "O": [[9.008, 0.752, 2.848], [8.604, 6.464, 7.8], [0.286, 1.458, 7.412], [10.72, 9.75, 1.354], [5.777, 7.451, 5.143], [1.556, 2.106, 0.231], [5.732, 0.853, 8.3], [10.305, 6.866, 4.962], [2.913, 2.69, 3.324], [10.8, 8.438, 9.983], [2.714, 9.287, 5.58], [8.107, 9.307, 10.555], [6.125, 6.307, 7.429], [4.304, 6.291, 10.335], [7.884, 3.618, 2.563], [8.965, 3.309, 5.496], [1.584, 1.123, 5.116], [2.226, 4.415, 1.071], [0.558, 4.323, 6.221], [4.179, 5.659, 1.771], [8.554, 0.861, 8.542], [3.625, 10.408, 3.226], [8.853, 0.588, 5.402], [0.972, 0.932, 2.338], [0.522, 9.26, 7.184], [0.757, 6.136, 8.895], [3.394, 0.4, 7.392], [8.375, 3.305, 8.119], [6.98, 6.714, 9.767], [5.187, 8.505, 2.515], [3.647, 1.932, 9.489], [1.268, 4.827, 3.595], [10.795, 3.351, 9.455], [7.366, 6.439, 2.219], [6.043, 3.909, 6.472], [8.042, 4.147, 10.487], [3.215, 8.702, 8.91], [8.429, 9.044, 8.029], [3.113, 4.823, 5.681], [5.958, 8.921, 7.861], [5.59, 4.923, 4.107], [8.639, 9.004, 2.632], [6.808, 10.744, 2.058], [4.757, 1.293, 1.805], [5.326, 3.979, 8.983], [3.039, 10.341, 0.401], [7.614, 1.319, 0.151], [5.603, 3.598, 0.853], [6.342, 1.962, 3.816], [10.458, 3.96, 1.185], [10.087, 0.868, 10.859], [1.611, 0.139, 9.264], [1.496, 7.011, 6.713], [8.221, 5.508, 4.652], [9.737, 6.307, 10.888], [2.519, 3.042, 7.354], [0.11, 9.871, 4.708], [4.101, 2.219, 5.603], [5.436, 10.012, 10.36], [5.735, 10.442, 4.742], [9.914, 6.271, 2.494], [3.743, 6.263, 7.637], [1.195, 7.777, 3.036], [8.068, 8.735, 5.114], [2.346, 4.305, 9.473], [0.082, 2.821, 3.958], [1.463, 6.714, 0.694], [3.595, 6.964, 4.002]], "Zr": [[7.141, 3.701, 4.658], [9.302, 1.831, 6.9], [7.079, 10.364, 8.981], [10.821, 7.764, 1.272]]}}, "structure_relaxed_by_dft": {"cubic_cell_side_angstrom": 10.807, "positions_angstrom": {"Hf": [[7.062, 4.795, 8.434], [7.578, 7.76, 6.676], [3.986, 4.486, 10.586], [6.365, 2.178, 1.635], [3.988, 1.173, 3.772], [1.235, 2.832, 1.99], [3.901, 10.748, 9.157], [7.245, 10.755, 4.265], [4.618, 2.401, 7.445], [2.013, 3.093, 5.1], [1.608, 2.241, 8.852], [0.192, 0.411, 3.554], [2.236, 5.943, 2.636], [1.696, 10.723, 6.573], [10.066, 4.948, 4.686], [4.803, 9.964, 1.351], [5.375, 6.262, 2.719], [0.649, 4.975, 10.488], [8.577, 7.461, 9.574], [4.876, 5.591, 5.687], [8.986, 2.386, 9.965], [8.561, 4.902, 1.371], [1.387, 8.188, 8.717], [0.705, 8.132, 5.331], [8.642, 10.439, 1.275], [1.115, 10.795, 0.31], [2.015, 5.217, 7.379], [8.189, 7.251, 3.694], [4.916, 7.37, 8.635], [4.204, 8.753, 4.311]], "O": [[8.972, 0.479, 3.177], [8.569, 6.286, 7.891], [0.459, 1.542, 7.007], [10.776, 9.859, 1.869], [5.998, 7.24, 4.704], [1.487, 2.015, 0.068], [5.765, 0.893, 8.275], [9.766, 7.014, 5.187], [2.914, 2.875, 3.236], [0.416, 8.775, 10.415], [2.602, 9.082, 5.474], [8.13, 9.276, 10.473], [6.175, 6.327, 7.186], [4.045, 6.366, 10.044], [7.788, 3.452, 2.538], [9.019, 3.325, 5.338], [2.06, 0.935, 4.813], [2.15, 4.318, 1.004], [0.536, 4.384, 6.153], [3.953, 5.683, 1.595], [8.745, 0.857, 8.577], [3.487, 10.063, 3.02], [7.799, 1.082, 5.803], [1.569, 0.839, 2.156], [0.538, 9.195, 7.295], [0.786, 6.29, 8.958], [3.477, 0.501, 7.222], [8.271, 3.235, 8.054], [6.752, 6.72, 9.665], [5.11, 8.255, 2.368], [3.644, 1.983, 9.357], [1.066, 4.653, 3.59], [10.676, 3.316, 9.231], [7.234, 6.294, 2.056], [6.058, 3.885, 6.472], [7.956, 4.183, 10.354], [3.332, 8.742, 8.614], [8.567, 8.861, 8.013], [3.053, 4.785, 5.542], [6.125, 8.876, 7.628], [5.516, 4.645, 3.968], [8.779, 8.486, 2.218], [6.745, 10.508, 2.153], [4.618, 1.161, 1.751], [5.213, 4.056, 8.865], [3.094, 10.181, 0.23], [7.515, 1.302, 0.23], [5.471, 3.689, 0.854], [6.171, 1.807, 3.709], [10.292, 3.793, 1.042], [9.977, 0.851, 0.221], [1.647, 0.135, 8.998], [1.41, 6.984, 6.719], [7.973, 5.396, 4.628], [9.636, 6.38, 0.135], [2.581, 3.092, 7.229], [0.059, 10.028, 5.092], [4.173, 2.3, 5.445], [5.511, 9.849, 10.173], [5.325, 10.351, 4.779], [9.712, 6.024, 2.769], [3.781, 6.285, 7.364], [1.097, 7.608, 3.317], [7.906, 8.926, 4.949], [2.253, 4.315, 9.325], [0.205, 2.408, 3.806], [1.304, 6.555, 0.944], [3.659, 6.711, 4.005]], "Zr": [[7.069, 3.457, 4.649], [9.251, 1.951, 6.845], [7.174, 10.32, 8.851], [10.673, 7.814, 1.578]]}}, "run_times": ["melt and quench on the learned potential PET-MAD-S 1.6 (with VASP's single points, to correct its pressure), 6 runs (99 to 102 atoms): 5,259 to 8,254 s each on 4 vCPUs (AMD EPYC, Intel Xeon).", "r²SCAN+rVV10 relaxation in VASP, 6 runs (99 to 102 atoms): 268 to 2,338 s each on 16 vCPUs (AMD EPYC, Intel Xeon).", "r²SCAN response to a field in VASP, 4 runs (99 to 102 atoms): 855 to 1,982 s each on 16 vCPUs (AMD EPYC, Intel Xeon).", "r²SCAN+rVV10 force constants in VASP, 4 runs (99 to 102 atoms): 516 to 699 s each on 16 vCPUs (AMD EPYC, Intel Xeon).", "r²SCAN+rVV10 elastic constants in VASP, 6 runs (99 to 102 atoms): 824 to 1,376 s each on 16 vCPUs (AMD EPYC, Intel Xeon).", "HSE06 levels in VASP, 4 runs (99 to 102 atoms): 212 to 285 s each on 16 vCPUs (AMD EPYC, Intel Xeon).", "r²SCAN optical spectrum in VASP, 4 runs (99 to 102 atoms): 465 to 828 s each on 16 vCPUs (AMD EPYC, Intel Xeon)."]}